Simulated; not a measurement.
{"property": "adsorption energy", "adsorbate": "SiHCl3", "adsorbate_name": "trichlorosilane", "adsorbate_formula": "HCl3Si", "surface": "bare hexagonal La₂O₃(0001)", "series": ["Adsorption of the chlorosilanes on bare hexagonal La₂O₃(0001), changing the number of Cl", "Adsorption of SiHCl3 on bare oxides, changing the oxide"], "definition": "The energy of the slab with one adsorbate, less those of the relaxed clean slab and the free adsorbate, so that a negative one means binding. It has no zero-point, thermal or spin–orbit term.", "method": "Plane-wave PAW DFT, with a dipole correction and Gaussian smearing of 0.01 eV, extrapolated to none. r²SCAN+rVV10 relaxed the slabs at a cutoff of 570 eV with the Γ point. rev-vdW-DF2, RPBE-D3, HSE06-D3 and ωB97M-V are self-consistent single points on those structures, at 510 eV (570 for ωB97M-V). D3 is the dftd3 library's, with zero damping for RPBE and Becke–Johnson damping for HSE06. The free adsorbate is in a box, at Γ. The DFT code's cutoffs are the middle of a smooth edge, and its single points have its search for lower electronic states. The slab's runs have no spin, and that with the adsorbate was tested for a magnetic state.", "slab": "The slab was cut from the bulk crystal, with 2 layers of five planes, of which the lowest is held. Its back is bare and relaxed. Its cell has 54 O and 36 La, and one adsorbate on one side, which is 0.83 per nm².", "search": "The learned potential PET-MAD with D3 and another learned potential proposed poses from 208 starts and 48 further moves. DFT took a few steps in 12 trials, and went on to relax 3. The search was for the whole molecule, and didn't look for its reactions, whose products may lie much lower. Starts were put in contact, so a barrier may lie between the gas and a structure here.", "known_errors": "Against 25 measured energies of small molecules on bare MgO, TiO₂ and ZnO, r²SCAN+rVV10 passed our check. It missed them by 0.12 eV on average (20% of their mean), always binding too strongly, and changes between like cases by 0.08 eV (23%). The other methods' errors in the energies were 9% in rev-vdW-DF2, 17% in RPBE-D3, 24% in HSE06-D3 and 19% in ωB97M-V. None of those adsorbates had Cl or Si, so this case counts as unchecked. In 76 adsorptions of molecules on silicon and, less often, its oxide and nitride, mostly weak ones, the mean differences from our values corrected to CCSD(T) were 8% (0.05 eV) for r²SCAN+rVV10, 10% for rev-vdW-DF2, 12% for ωB97M-V, 15% for RPBE-D3 and 17% for HSE06-D3. In 70 random cases, two searches that were at least as thorough as this one differed by over 0.05 eV in five (by up to 1.2 eV, or about 50%), and in a sixth only one of them found a minimum with the molecule whole. So a lower structure is missed in a few per cent or more. In 25 cases, 1.3 to 2 times the area moved the energy by 0.02 eV on average (1%), and 0.19 at most. In 27 cases on nine crystalline faces, a slab half as thick again moved it by 0.01 eV on average (1%) and 0.08 at most, but on rutile TiO₂(110) the thickness moved it by up to 0.3 eV (12%).", "adsorption_energy_eV": {"r²SCAN+rVV10": -1.57, "rev-vdW-DF2": -1.29, "RPBE-D3": -1.01, "HSE06-D3": -1.95, "ωB97M-V": -1.6}, "agreement": "The 5 functionals agree on the sign. They span 0.94 eV, or 60% of r²SCAN+rVV10's value.", "lower_product_from_another_start": {"about": "So in r²SCAN+rVV10 the whole adsorbate is at best metastable. The barrier to this wasn't calculated and may be high, and other products may lie lower.", "binding": "It is split into Cl2HSi (bonded to the surface's La and O) and Cl (bonded to the surface's La). Within the adsorbate 1 Si–Cl bond opened. Within the slab 1 La–O bond formed.", "energy_from_the_same_zero_eV": {"r²SCAN+rVV10": -2.59, "rev-vdW-DF2": -2.24, "RPBE-D3": -2.02, "HSE06-D3": -2.96, "ωB97M-V": -2.66}}, "log10_of_the_desorption_rate_per_s": {"about": "Only an estimate, which takes the binding energy for the barrier. Its prefactor of 1e16 per second is assumed, and could be off by two or three powers of ten. Each 0.1 eV of error in the energy is about another, and r²SCAN+rVV10 mostly binds too strongly, so the true rate is probably higher, and may lie outside the range. A reaction may come first.", "150 °C": {"r²SCAN+rVV10": -3, "range_over_the_functionals": [-7, 4]}, "300 °C": {"r²SCAN+rVV10": 2, "range_over_the_functionals": [-1, 7]}}, "in_r²SCAN+rVV10": {"geometry": {"about": "A bond here is a distance within 0.4 Å of the sum of two covalent radii, or 0.3 Å with H.", "binding": "2 of its Cl are each bonded to 1 La of the surface; its Si is bonded to 1 O of the surface; its H is bonded to 1 La of the surface.", "bonds_to_the_surface": {"adsorbate Cl (which had bonds to 1 Si) to surface La (which had bonds to 6 O)": {"ang": [2.98, 2.99], "bond_index_ICOBI": [0.33, 0.33]}, "adsorbate Si (which had bonds to 3 Cl and 1 H) to surface O (which had bonds to 3 La)": {"ang": [1.71], "bond_index_ICOBI": [0.65]}, "adsorbate H (which had bonds to 1 Si) to surface La (which had bonds to 6 O)": {"ang": [2.5], "bond_index_ICOBI": [0.14]}}, "height_of_its_lowest_Si_over_the_outermost_O_ang": 2.11, "its_most_changed_bonds_free_and_adsorbed_ang": {"Si–Cl": [[2.03, 2.162], [2.03, 2.16], [2.03, 2.16]], "Si–H": [[1.466, 1.513]]}, "largest_move_in_the_slab_but_for_H_ang": {"O": 0.41}, "shortest_distance_to_its_periodic_images_ang": 8.14}, "parts_of_the_energy_eV": {"straining_the_slab": 0.67, "straining_the_adsorbate": 1.9, "joining_the_two_in_those_shapes": -4.14}, "rVV10's_term_within_the_whole_eV": -0.37, "bader_charges_e": {"net_on_the_adsorbate's_atoms": 0.01, "at_its_closest_bonds_before_and_after": {"adsorbate Cl (which had bonds to 1 Si)": [-0.77, -0.77], "adsorbate Si (which had bonds to 3 Cl and 1 H)": [2.97, 3.02], "surface O (which had bonds to 3 La)": [-1.38, -1.56], "adsorbate H (which had bonds to 1 Si)": [-0.66, -0.7]}}, "dipole_of_the_free_adsorbate_debye": 0.76, "shift_of_the_vacuum_level_on_adsorption_eV": 1.48, "vibrations": {"about": "Harmonic and unscaled. The slab is fixed but for atoms bonded to the adsorbate (unless 6.5 or more times as heavy as their partner), so some modes are partly the slab's. The zero-point change is with all of it fixed. The adsorbed list has only modes with over 12% of their kinetic energy on the adsorbate, so it may lack the Si–O stretching against the surface, in which mostly the slab's lighter atom moves. Modes against the surface are rough, and those under 100 cm⁻¹ aren't listed.", "free_per_cm": [2303, 805, 803, 595, 593, 489, 250, 173, 173], "adsorbed_per_cm": [2008, 1223, 708, 629, 483, 421, 408, 335, 323, 276, 218, 188, 175, 144, 136, 116, 111], "change_of_zero_point_energy_on_adsorption_eV": 0.02}, "structure": {"about": "In Å, from the slab's nearest atom, with z along the outward normal.", "cell_ang": [[11.786, 0.0, 0.0], [-5.893, 10.207, 0.0], [0.0, 0.0, 31.0]], "adsorbate": ["Si -0.29 -0.17 1.68", "H -1.57 -0.92 1.42", "Cl -0.25 1.98 1.96", "Cl 1.61 -1.16 1.96", "Cl -0.74 -0.43 3.78"], "nearest_atoms_of_the_slab": ["O 0.00 0.00 0.00", "La -2.01 -1.16 -1.03", "La 2.03 -1.15 -0.99", "La 0.02 2.33 -0.99", "O -1.95 -3.42 -0.47", "O -3.93 0.02 -0.47", "O -1.98 3.44 -0.58", "O 1.99 -3.43 -0.57", "O 3.97 0.02 -0.51", "O 2.00 3.43 -0.50"]}}, "orbital_levels_from_the_vacuum_eV": {"about": "A thin slab's edges differ from a thick crystal's, and may be those of either face. An empty level within 1.2 eV of the vacuum is left out.", "r²SCAN+rVV10": {"clean_slab_over_the_whole_zone": {"highest_filled": -5.74, "lowest_empty": -1.34}, "free_adsorbate": {"highest_filled": -8.33}, "clean_slab_on_the_mesh": {"highest_filled": -5.81, "lowest_empty": -1.34}, "with_the_adsorbate_on_the_mesh": {"highest_filled": -7.23, "lowest_empty": -2.83, "shares_of_those_on_the_adsorbate": [0.47, 0.0]}}, "HSE06": {"clean_slab_over_the_whole_zone": {"highest_filled": -6.36}, "free_adsorbate": {"highest_filled": -9.01}, "clean_slab_on_the_mesh": {"highest_filled": -6.44}, "with_the_adsorbate_on_the_mesh": {"highest_filled": -7.87, "lowest_empty": -2.52, "shares_of_those_on_the_adsorbate": [0.57, 0.0]}}}, "runs_below": "They are those on the slab with its adsorbate, and any that ran out of memory. The references' had like inputs, and are left out with their warnings. The first steps were stopped after six on purpose, which the DFT code can call a failure.", "run_times": ["relaxations with a learned potential, and not DFT (95 atoms): 22 s on one shared H100.", "search for poses with the learned potential PET-MAD-S 1.6.0 and D3 (95 atoms): 1,077 s on 16 vCPUs (AMD EPYC).", "r²SCAN+rVV10 first steps from several poses in the DFT code, 4 runs (95 atoms): 177 to 1,529 s each on 8 vCPUs (AMD EPYC, Intel Xeon).", "r²SCAN+rVV10 relaxation, 2 runs (95 atoms): 167 to 240 s each on 8 vCPUs (AMD EPYC, Intel Xeon).", "r²SCAN+rVV10 forces at displaced structures, for vibrations, in the DFT code (95 atoms): 3,568 s on 8 vCPUs (Intel Xeon).", "r²SCAN+rVV10 single point, 2 runs (95 atoms): 410 to 721 s each on 8 vCPUs (Intel Xeon).", "rev-vdW-DF2 and RPBE single points, 2 runs (95 atoms): 110 to 111 s each on 8 vCPUs (Intel Xeon).", "HSE06 single point, 2 runs (95 atoms): 471 to 796 s each on 8 vCPUs (Intel Xeon).", "run in the DFT code that needed more memory, 2 runs: 712 to 1,386 s each on 8 vCPUs (AMD EPYC, Intel Xeon).", "ωB97M-V single point, 2 runs (95 atoms): 809 to 2,004 s each on 16 vCPUs (Intel Xeon)."]}